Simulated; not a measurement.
{"formula": "SrLaMgTaO6", "space_group": "Pc", "property": "point defect", "of": {"defect": "Li on Mg's site"}, "method": {"name": "r²SCAN supercell at one k-point, searched from several starting structures in PBEsol, relaxed in VASP, given its energies by single points in our DFT code, corrected for its size, and set against HSE06's band edges", "program": "VASP 6.6.1 for the supercells' structures, with our DFT code for their energies, our DFT code for the band edges and the permittivity, and pydefect 0.10.1 for the correction", "known_error": "Twenty-four acceptors' levels were 0.26 eV from measured ones on average, and mostly too deep, and localised holes were up to 0.8 eV too deep; formation energies were 0.5 eV off for Schottky and Frenkel pairs, nearly all in halides, and a like calculation of neutral oxygen vacancies was 0.8 eV off. All those tests but the oxygen vacancies' had VASP's energies for the supercells, and not our DFT code's. The cells weren't relaxed again in our DFT code, which would usually change the energies only slightly. A capture's relaxation and emission peak are more sensitive to that."}, "notes": ["Charges from +3 to −1 were calculated, in a supercell of 80 atoms whose images lie 11.3 Å apart. There, at one mean-value k-point, away from Γ, VASP relaxed 16 defect structures with PBEsol, and then, with r²SCAN, the best at each charge that the defect held. A relaxation stops, often at its first step in the second functional, once it is predicted to gain under 4 meV more in the first or 8 meV in the second, and that gain is counted. One that runs out of steps may have up to 50 meV left. The size correction (after Kumagai and Oba) uses a static permittivity of 23 to 25 by axis.", "The remaining notes are on the crystal's structure and ground state.", "In a wide-gap oxide of Ti, V, Nb, Ta, Mo or W, the gap in r²SCAN is typically 0 to 15% below the measured edge of absorption, by our tests."], "caution": "Some of these results are doubtful; see the notes after them.", "values": {"host_band_gap_eV": 5.8, "stable_charges": [2, 0, -1], "further_charges_may_be_stable": true, "transition_levels": [{"charges": "+2/0", "above_valence_band_eV": 0.92, "below_conduction_band_eV": 4.88}, {"charges": "0/-1", "above_valence_band_eV": 0.97, "below_conduction_band_eV": 4.83, "kind": "hole localised at the defect"}], "formation_energy_with_fermi_level_at_valence_band_top_eV": {"+2": -0.24, "+1": null, "0": 1.6, "-1": 2.57}, "formation_energy_with_fermi_level_in_mid_gap_eV": -0.33, "growth_for_these_energies": {"favours_the_defect": "most", "chemical_potentials_from_elements_at_0_K_eV": {"Li": -2.54, "Mg": -5.0}, "in_equilibrium_with": ["O₂ gas at 1000 K and 1 bar", "solid Sr₃MgTa₂O₉ from our own calculations", "solid La₂O₃ from the Materials Project", "solid La₃TaO₇ from the Materials Project", "solid Li₈Ta₂O₉ (structure by analogy)"]}, "unpaired_electrons": {"+2": 1, "0": 1, "-1": 0}, "capture_of_a_carrier": {"charge_before": 0, "captures": "electron", "zero_phonon_line_eV": 4.83, "relaxation_energy_eV": 1.36, "mean_phonon_energy_meV": 49, "huang_rhys_factor": 28.0, "classical_barrier_to_nonradiative_capture_eV": 2.21, "emission_peak_if_radiative_eV": 3.47, "emission_width_at_300_K_eV": 0.71}}, "structure": {"cell": {"a": 5.629, "b": 5.666, "c": 9.751, "beta": 125.24}, "sites": [["Sr", "2a", 0, 0.2248, 0], ["La", "2a", 0.4856, 0.2854, 0.4982], ["Mg", "2a", 0.2448, 0.248, 0.7501], ["Ta", "2a", 0.7448, 0.247, 0.2497], ["O", "2a", 0.0004, 0.4804, 0.7882], ["O", "2a", 0.068, 0.0427, 0.2914], ["O", "2a", 0.4407, 0.4652, 0.2169], ["O", "2a", 0.5013, 0.0345, 0.7092], ["O", "2a", 0.5651, 0.2691, 0.0067], ["O", "2a", 0.9074, 0.2355, 0.4943]], "relaxed_in": "r²SCAN", "starting_structure": "a calculated one from the Materials Project"}, "ground_state": {"method": "r²SCAN", "program": "our DFT code", "energy_above_hull_meV_per_atom": 0, "magnetic_order": "none"}, "notes_on_the_results": {"notes": ["Aligned by the mean electrostatic potential, HSE06's valence-band top lies 0.75 eV below r²SCAN's, and its conduction-band bottom 0.41 eV above r²SCAN's, whose gap is 4.65 eV with the supercell's settings. These values leave out spin–orbit coupling, which narrows the ground state's gap by 0.04 eV. Unless it is said below, a deep level stays put while those edges move, so its depth changes by that edge's shift.", "The formation energies and levels are from single points in our DFT code with r²SCAN, at the same k-point, on the structures that VASP relaxed: the perfect cell's and the defect's at charges of +3, +2, +1 and −1, and also as the trapped hole distorts it. The elements' energies are our DFT code's too, as the chemical potentials are. The structures, the spins, the orbitals that decide which states count and the relaxation that follows a capture are VASP's. So are r²SCAN's own gap and band edges above, and the energy by which the perfect crystal traps a carrier, which therefore compares only roughly with the energies here.", "The level (+2/0) takes more than one electron at once, but a charge between may be stable, so a negative U isn't shown. At the level (0/−1) the hole is localised on a pair of O that were 2.79 Å apart. Its energy is taken from the orbital that it empties, in the distorted cell with that orbital filled, since r²SCAN would spread it out, and moves with the valence-band top from r²SCAN to HSE06.", "At a charge of −1, it has 6 O at 2.10 to 2.15 Å, where Mg had 6 O at 2.09 Å. At a charge of +2, with one unpaired electron and 72% of the atoms' spin on two O, it has 6 O at 1.88 to 2.24 Å, where Mg had 6 O at 2.09 Å, and lies 0.4 Å off the site, and one O atom has moved 1.4 Å off its site, and two O have formed a bond of 1.37 Å. At a charge of 0 the defect has the localised hole. It is shared by two O, which close from 2.79 to 2.43 Å and hold 48% and 38% of its orbital.", "At a charge of 0 the defect can capture an electron from the conduction-band bottom, which frees 4.83 eV. The atoms then move, by 3.7 amu^½ Å in mass-weighted distance, and give 1.36 eV to phonons, so the emission peaks at 3.47 eV. Of that relaxation, 0.36 eV is the correction for the cell's size, mostly for the ions' polarisation beyond it. The motion and its forces are only those within the cell. By the forces that set off that motion, the phonons' mean energy is 49 meV, and so the Huang–Rhys factor is 28. That makes the band 0.61 eV wide at half its height in the cold, and 0.71 eV at 300 K. The two states' parabolas cross 2.2 eV up, which is the classical barrier to capture without light. Any error in HSE06's gap passes into these energies. Stiff modes rule the phonons' mean energy, so the Huang–Rhys factor is a lower bound. The electron is taken from its band's edge, though by this method it first traps itself in this crystal, by 0.68 eV, which would lower the zero-phonon line by as much. In our tests in GaN, this method's emission peaks were 0.15 to 0.9 eV too low.", "Much of the conduction-band bottom lies on La, whose 4f levels r²SCAN misplaces, so the defect's levels are less sure than usual.", "By this method a hole also traps itself in the perfect crystal, by 0.72 eV, so no more than the rest of its depth binds it to the defect.", "O₂ is taken as no richer than at 1000 K and 1 bar, and all else is at 0 K. With the Fermi level near enough to the valence-band top, or less than 3.23 eV below the conduction-band bottom, its energy is below zero, so it would form until it had pushed the Fermi level back.", "By this method, the last hole at a charge of +2 is bound hardly more deeply, if at all, than one that traps itself in the perfect crystal, which gains 0.72 eV with its self-interaction avoided. So it may belong or pass to the host, and that charge may not be stable. Only the nearest neighbours are listed, so longer bonds may be left out. In such a compound of Ta, HSE06's gap may be too wide as well as too narrow, and the levels' depths err with it. The edges' error also passes into the formation energies of charged states, and of those with a shallow or localised carrier.", "With two or more holes, this defect may have a lower structure than the search found, since two O atoms can then bond, and not every pair was tried. So the values that this is likeliest to change aren't given, and the others are for the structures that were found.", "At one or more charges, the potentials at the distant atoms, on which the correction for the supercell's size is aligned, disagree among themselves. So that correction is unusually uncertain there, and the values that it's likeliest to spoil aren't given."]}, "run_times": {"this_property": ["Our DFT code, r²SCAN single point (20 atoms, 36 k-points): 13 s on 4 vCPUs (Intel Xeon).", "Our DFT code, HSE06 single point with band energies (20 atoms, 24 k-points, bands at 2 k-points): 91 s on 16 vCPUs (AMD EPYC).", "Our DFT code, r²SCAN single point with band energies (20 atoms, 80 k-points, bands at 4 k-points): 25 s on 4 vCPUs (Intel Xeon).", "Our DFT code, r²SCAN DFPT Γ-point phonons, permittivity and Born charges with their ground state (20 atoms, 36 k-points, further k-points of its own for the field's response): 65 s on 16 vCPUs (AMD EPYC).", "pydefect, finite-size charge corrections, 25 runs: 2 to 4 s each on 4 vCPUs, summing to 55 s.", "Our DFT code, r²SCAN single point, 6 runs (80 atoms, 1 k-point): from 27 s to 65 s (both of those: charged cell) on 4 vCPUs (Intel Xeon), summing to 4.9 min.", "Our DFT code, r²SCAN single point with band energies (20 atoms, 80 k-points, bands at 14 k-points): 35 s on 4 vCPUs (Intel Xeon).", "Its runs, timed or not, include those on the perfect crystal, and any on an element, but not those behind its hull of competing phases."]}}